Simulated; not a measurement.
{"formula": "Ca4AsNSe", "space_group": "I4mm", "property": "Seebeck coefficient against doping and temperature", "of": {"carriers": "electrons"}, "method": {"name": "Boltzmann equation at a constant relaxation time, on HSE06's bands with spin–orbit coupling, as our own script fitted them to its levels and r²SCAN's", "program": "The DFT code and BoltzTraP2 26.3.1", "known_error": "In our only tests with gaps over 1 eV in r²SCAN, on three oxides and TiCoSb, whose gaps reach 2.2 eV, it fell short of all 14 measured coefficients, typically by a third."}, "notes": ["Each mass is that of one parabolic band with as many electrons and the same conductivity or Seebeck coefficient.", "The values without an axis are for grains of all orientations side by side.", "While one sign of carrier conducts, the coefficient depends on how the relaxation time changes with energy, and not on its length. The second set of values has scattering in proportion to the density of states, which in doped crystals missed measurements by more, nearly always falling short, and sometimes had the wrong sign.", "Doping only moves the Fermi level in the static crystal's bands, which is crude at 10²¹ per cm³. Phonon drag and polarons are left out, and whether the crystal can be so doped or so heated isn't calculated.", "The remaining notes are on the crystal's structure and ground state.", "The gap in r²SCAN is typically 20 to 30% too narrow, by our tests."], "caution": "Some of these results are doubtful; see the notes after them.", "values": {"net_doping_per_cm3": [1e+18, 1e+19, 1e+20, 1e+21], "seebeck_coefficient_microvolt_per_K": {"300 K": [-385, -197, -62, null], "600 K": [-479, -284, -117, null], "900 K": [-539, -343, -165, null]}, "seebeck_coefficient_with_scattering_by_density_of_states_microvolt_per_K": {"300 K": [-337, -152, -34, null], "600 K": [-424, -230, -68, null], "900 K": [-475, -279, -101, null]}, "seebeck_coefficient_by_axis_microvolt_per_K": {"a": {"300 K": [-385, -196, -62, null], "600 K": [-479, -284, -119, null], "900 K": [-541, -345, -169, null]}, "c": {"300 K": [-386, -199, -63, null], "600 K": [-478, -283, -108, null], "900 K": [-525, -328, -140, null]}}, "conductivity_over_relaxation_time_1e18_per_ohm_m_s": {"300 K": [0.071, 0.7, 6.3, null], "600 K": [0.066, 0.66, 6.0, null], "900 K": [0.061, 0.61, 5.6, null]}, "conductivity_over_relaxation_time_by_axis_1e18_per_ohm_m_s": {"a": {"300 K": [0.093, 0.91, 8.1, null], "600 K": [0.086, 0.85, 7.8, null], "900 K": [0.08, 0.79, 7.4, null]}, "c": {"300 K": [0.028, 0.28, 2.6, null], "600 K": [0.027, 0.26, 2.4, null], "900 K": [0.024, 0.24, 2.1, null]}}, "undoped_seebeck_coefficient_microvolt_per_K": {"900 K": -282}, "undoped_seebeck_coefficient_with_scattering_by_density_of_states_microvolt_per_K": {"900 K": -664}, "undoped_seebeck_coefficient_by_axis_microvolt_per_K": {"a": {"900 K": -349}, "c": {"900 K": 58}}, "undoped_conductivity_over_relaxation_time_1e18_per_ohm_m_s": {"900 K": 8.2e-05}, "undoped_conductivity_over_relaxation_time_by_axis_1e18_per_ohm_m_s": {"a": {"900 K": 0.0001}, "c": {"900 K": 4.1e-05}}, "undoped_carriers_of_each_sign_per_cm3": {"900 K": 850000000000000.0}, "fermi_level_above_the_conduction_band_bottom_eV": {"300 K": [-0.05, 0.02, 0.16, null], "600 K": [-0.16, -0.03, 0.15, null], "900 K": [-0.29, -0.11, 0.12, null]}, "conductivity_mass_in_electron_masses": {"300 K": [0.39, 0.4, 0.45, null], "600 K": [0.43, 0.43, 0.47, null], "900 K": [0.46, 0.46, 0.5, null]}, "seebeck_mass_in_electron_masses": {"300 K": [0.43, 0.43, 0.45, null], "600 K": [0.45, 0.45, 0.47, null], "900 K": [0.47, 0.48, 0.51, null]}, "highest_power_factor_over_relaxation_time_1e10_W_per_m_K2_s": {"300 K": 3.0, "600 K": 9.8, "900 K": 20}, "doping_at_that_power_factor_per_cm3": {"300 K": 3e+19, "600 K": 8e+20, "900 K": 8e+20}, "seebeck_coefficient_at_that_power_factor_microvolt_per_K": {"300 K": -132, "600 K": -53, "900 K": -75}, "with_a_coefficient_of_at_least_100_microvolt_per_K": {"highest_power_factor_over_relaxation_time_1e10_W_per_m_K2_s": {"600 K": 8.3, "900 K": 18}, "doping_at_that_power_factor_per_cm3": {"600 K": 8e+19, "900 K": 4e+20}, "seebeck_coefficient_at_that_power_factor_microvolt_per_K": {"600 K": -131, "900 K": -101}}, "gap_of_these_bands_eV": 1.74}, "structure": {"cell": {"a": 4.637, "c": 15.121}, "sites": [["Ca", "2a", 0, 0, 0], ["Ca", "2a", 0, 0, 0.3279], ["Ca", "4b", 0, 0.5, 0.1597], ["As", "2a", 0, 0, 0.5237], ["N", "2a", 0, 0, 0.1725], ["Se", "2a", 0, 0, 0.8047]], "relaxed_in": "r²SCAN", "starting_structure": "a calculated one from the Alexandria database"}, "ground_state": {"method": "r²SCAN", "program": "dft", "energy_above_hull_meV_per_atom": 34, "magnetic_order": "none"}, "notes_on_the_results": {"notes": ["The bands are r²SCAN's, corrected by a fit to HSE06's own levels at 70 k-points. Near the edges the fit misses a point that is left out of it by about 9 meV, on average.", "The bands have a gap of 1.74 eV, against a gap of 1.27 eV in r²SCAN with spin–orbit coupling.", "Within 0.3 eV of their bottom, the conduction bands have minima at the zone-boundary point k = (0, 0, 1) (one valley). Here k is in the reciprocal axes of the conventional cell. Valleys with a barrier of under 15 meV between them count as one. Where two bands cross, the interpolation can make the crossing look like a valley.", "The sums count the calculated bands' states within 1.2 eV of the band edges, with BoltzTraP2's limit on the Fermi function's argument (fd._FD_XMAX) set to 60. For the second set, our script finds the mean squared velocity at each energy in bins of 0.005 meV, on up to eight randomly shifted k-meshes.", "BoltzTraP2 interpolated the bands from 74 k-points that symmetry leaves distinct, and misses further points near the edges by about 1 meV. As a check, the sums were repeated with those further points in the interpolation, with other random shifts. That changes the given tables of Seebeck coefficients and conductivities by 1% or less, with a coefficient's size taken as at least 86 μV/K and at most 500.", "The undoped values hang on the gap, and the coefficient above all on the assumption that electrons and holes have the same relaxation time. At 900 K they hold only for a perfect crystal, since a real one's defects can outnumber so few carriers. At 300 and 600 K so few carriers cross the gap that they aren't given.", "A null Seebeck coefficient at one doping is where the Fermi level would lie over 0.5 eV beyond the gap, which wasn't calculated.", "The highest power factor is sought among the dopings of 10¹⁷ to 10²¹ per cm³ that give the coefficient the carriers' own sign, and leave the Fermi level within 0.5 eV of the gap. At 600 and 900 K it is still rising at one of those limits. At 600 and 900 K its coefficient is under 100 μV/K in size, so the carriers' own conduction of heat would leave a poor thermoelectric."]}, "run_times": {"this_property": ["r²SCAN+SOC single point with band energies, 3 runs (7 atoms, 75 k-points): from 12 s (bands at 51 k-points) to 13 s (bands at 30 k-points) on 16 vCPUs (AMD EPYC), summing to 37 s.", "r²SCAN+SOC single point with band energies (7 atoms, 75 k-points, bands at 8 k-points): 12 s on 4 vCPUs (AMD EPYC).", "Gaussian-process model of a hybrid's correction to the bands, 4 runs: 1 to 2 s each on 4 vCPUs (AMD EPYC), summing to 6 s.", "HSE06+SOC single point with band energies, 3 runs (7 atoms, 32 k-points, light settings): from 82 s to 92 s (both of those: bands at 19 k-points) on 16 vCPUs (AMD EPYC), summing to 4.4 min.", "BoltzTraP2, band interpolation and Boltzmann transport, 2 runs (7 atoms, 16 bands): 17 s (74 irreducible k-points) and 18 s (102 irreducible k-points) on 4 vCPUs (AMD EPYC).", "BoltzTraP2, band interpolation and search for valleys (7 atoms, 16 bands, 74 irreducible k-points): 3 s on 4 vCPUs (AMD EPYC).", "Together these used 83 vCPU-minutes."]}}